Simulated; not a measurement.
{"material": "amorphous SiO₂/largely crystalline HfO₂ with an oxide layer of 50% Dy and 50% Ge", "family": "dipole layers between amorphous silica and largely crystalline hafnia", "design": {"dopant": "Ge", "codopant": "Dy", "share": 50}, "added_cations_1e14_per_cm2": {"Dy": 3.63, "Ge": 3.63}, "method": "Learned potentials made this structure. NEP89 quenched the two films, and PET-MAD relaxed them, and then, with every mass set to 25 u, melted the middle of the stack at 5000 K, held it at 3200 K for 4.5 ps, cooled it to 1400 K in 9 ps and then to 100 K, and relaxed it. r²SCAN in our DFT code at 500 eV (PAW, Γ point, dipole correction) then relaxed it for up to 12 steps, towards 0.12 eV/Å. Atoms tagged 0 stayed where the potentials put them, and those tagged 2 moved as one body. The undoped stacks' and crystalline oxides' values were calculated beforehand in our DFT code, with the same PAW files. A threshold shift is the vacuum step of a blank, which is the same stack with a layer of HfO₂, less this stack's. The learned potential is poor for open 4f shells, so it melted Y in place of Dy, and only the DFT relaxation tells the two apart. There Dy is trivalent, with its 4f electrons held in the core, so their levels are left out of the gap.", "check_against_measurements": "This method missed its check: for six elements, differences between mean shifts were 0.32 V off, where 0.25 was allowed and predicting no change gives 0.44. That supports a large change's direction, and not its size. The other quantities are unchecked. Measured with Dy alone, in other stacks: about −0.25 V from a 1 nm cap, of which an unknown share reached the interface (Van Elshocht et al., Journal of Vacuum Science and Technology B 27, 209, 2009). No measured shift was compared for Ge.", "limits": "There is no silicon channel, gate metal or fixed charge, and the layer was put at the interface by hand. The potentials have no explicit long-range electrostatics. PET-MAD's energies favour large dipoles more than r²SCAN's do, so it probably exaggerates differences between layers. The slab's free faces can set its gap. The melt's height is fixed by an assumed volume for each oxide, which the added thickness mostly repeats.", "note": "This is one small glass. Its step scatters from glass to glass by 0.6 to 1.2 V, depending on the layer, so only the mean of many is a prediction. A state's shares are as our DFT code divides it among the atoms, and another division would give other shares.", "caution": "Some of these results are doubtful; see the notes after them.", "zero_of_the_shifts": "The blank only adds HfO₂ to HfO₂, which should shift nothing, yet its vacuum step lies 0.26 ± 0.05 V from that of the stack with no layer, for an unknown cause. So the zero of these shifts is unsure by about that much, and those from the blank were mostly more negative than the measured ones. This layer's mean shift is negative from the blank and positive from the stack with no layer, so the calculation doesn't show which way it moves a threshold.", "threshold_shift_of_all_cells_V": {"mean": -0.188, "standard_error": 0.068, "cells": 127, "mean_from_the_stack_with_no_layer": 0.074}, "r2SCAN": {"vacuum_step_hafnia_less_silica_eV": -1.262, "slab_gap_eV": 3.632, "highest_filled_state_shares": {"Si": 0.0, "O": 0.94, "Hf": 0.04, "Ge": 0.01, "Dy": 0.01}, "lowest_empty_state_shares": {"Si": 0.03, "O": 0.62, "Hf": 0.16, "Ge": 0.15, "Dy": 0.05}, "threshold_shift_V": -1.14, "largest_force_left_eV_per_angstrom": 0.071, "dopants": {"Dy": {"effective_coordination_number": 5.16, "oxygen_bond_angstrom": 2.231, "share_of_its_oxygens_on_Si": 0.17, "share_of_its_oxygens_on_Hf": 0.83}, "Ge": {"effective_coordination_number": 3.94, "oxygen_bond_angstrom": 1.769, "share_of_its_oxygens_on_Si": 0.13, "share_of_its_oxygens_on_Hf": 0.67}}, "Si_O_Si_bridges": 45, "oxygens_on_one_Si": 6, "O_O_bonds": 0}, "structure_from_the_learned_potentials": {"cell_angstrom": [10.5, 10.5, 29.0], "elements": "Si O O O O O Si Si Si O O Si O O O O Si O Si O O Si Si O O O Si O O Si O O Si Si O Si O Si O O Si Si Si O O O O O Si O O O O O O O O O Si O O O Si O Si O Si O O O Si O Hf Hf Hf O O O O O O O O O O O O Hf Hf Hf O O Hf Hf Hf O Hf Hf O Hf Hf O O O O O Hf O O O Hf Hf O Hf O O O Hf O Hf O O O O O O O O Hf O O O O O O Hf Hf Hf O Hf O O O O O O Ge O O O O Dy O O O O Ge Dy Dy O Ge Ge O O Dy O", "tags": "1110001011101001010110000001010001111000110010010101001010110110100101012222112221122111111211222121212111221111211122122111122222122121222111221111111111111111111111", "positions_angstrom": [[9.227, 4.414, 11.311], [9.088, 4.919, 9.748], [4.778, 10.161, 10.111], [1.648, 9.165, 5.555], [3.771, 7.743, 5.177], [7.476, 1.032, 5.818], [3.994, 3.316, 12.706], [8.667, 5.42, 8.231], [5.164, 7.56, 12.611], [4.624, 4.227, 13.954], [6.556, 4.396, 10.177], [5.131, 8.196, 5.964], [0.466, 10.347, 12.634], [7.151, 5.95, 8.111], [3.136, 3.356, 7.12], [7.385, 7.071, 10.412], [9.757, 3.975, 6.208], [8.878, 2.923, 11.913], [4.71, 3.02, 7.092], [4.881, 2.996, 11.388], [1.896, 4.067, 9.489], [0.182, 9.459, 6.171], [2.316, 7.725, 5.873], [6.136, 0.165, 7.84], [9.752, 8.157, 5.833], [8.655, 4.036, 7.397], [6.038, 0.501, 6.28], [2.311, 10.088, 10.813], [9.465, 2.635, 5.403], [1.596, 3.703, 11.076], [4.958, 1.707, 6.154], [1.26, 6.576, 5.454], [10.224, 6.617, 6.018], [3.625, 9.19, 10.675], [6.128, 10.063, 16.145], [5.802, 2.953, 10.088], [3.897, 8.469, 12.131], [5.891, 5.716, 7.122], [1.317, 1.88, 8.422], [0.708, 3.971, 6.926], [6.196, 0.145, 9.457], [6.852, 5.699, 11.107], [0.189, 0.71, 8.58], [9.818, 6.382, 7.59], [9.007, 8.838, 11.738], [0.458, 9.828, 7.747], [9.933, 0.17, 5.455], [6.657, 1.571, 10.112], [9.016, 1.282, 6.171], [1.434, 2.098, 11.355], [6.062, 6.858, 5.948], [10.44, 0.394, 10.122], [9.345, 1.273, 7.792], [4.539, 5.926, 8.014], [3.516, 7.828, 9.783], [2.402, 7.455, 7.483], [8.094, 5.312, 12.103], [9.585, 5.311, 5.28], [1.069, 0.514, 11.289], [2.763, 4.202, 12.081], [4.741, 8.423, 7.535], [6.498, 8.479, 12.416], [9.484, 9.739, 13.025], [5.104, 2.772, 8.636], [7.564, 8.513, 11.136], [5.697, 9.625, 5.457], [1.774, 3.389, 7.991], [0.314, 4.577, 11.57], [5.662, 4.224, 6.522], [4.51, 8.256, 17.918], [3.788, 7.325, 8.29], [7.274, 9.575, 9.971], [4.424, 4.547, 23.383], [7.924, 9.799, 23.401], [6.174, 1.882, 22.287], [7.924, 0.767, 22.009], [1.134, 0.177, 18.143], [9.38, 10.177, 19.559], [6.176, 8.505, 23.771], [4.425, 3.294, 21.798], [7.928, 8.549, 21.816], [9.219, 4.457, 16.391], [2.706, 10.141, 20.453], [6.172, 5.694, 23.816], [6.171, 0.448, 23.823], [3.744, 1.93, 13.445], [6.18, 2.933, 20.005], [6.216, 6.705, 18.305], [4.312, 9.274, 19.901], [2.703, 6.358, 18.357], [10.316, 2.586, 14.492], [4.424, 0.766, 22.001], [9.801, 1.004, 18.161], [0.925, 3.712, 19.629], [4.424, 9.801, 23.398], [0.924, 0.768, 22.002], [0.924, 4.548, 23.389], [8.054, 3.509, 19.635], [4.426, 8.546, 21.815], [9.631, 6.272, 18.38], [7.922, 4.546, 23.387], [7.682, 5.329, 18.58], [2.674, 0.451, 23.819], [6.426, 6.805, 16.212], [6.192, 7.448, 20.176], [6.14, 4.003, 16.273], [2.676, 7.137, 22.296], [9.67, 3.255, 23.762], [9.639, 2.199, 20.035], [1.15, 5.289, 14.744], [4.303, 3.611, 19.545], [2.603, 1.524, 17.757], [9.677, 8.507, 23.772], [7.749, 9.057, 19.87], [2.819, 7.529, 19.998], [0.624, 2.643, 17.88], [7.925, 6.022, 22.003], [9.673, 1.885, 22.291], [8.525, 0.555, 13.201], [9.676, 7.138, 22.297], [2.676, 5.695, 23.816], [2.606, 2.334, 19.839], [4.209, 0.261, 18.46], [9.606, 7.453, 20.012], [4.222, 2.805, 17.777], [2.675, 3.255, 23.754], [0.919, 3.295, 21.805], [9.675, 0.45, 23.823], [2.674, 1.884, 22.285], [7.924, 3.295, 21.802], [9.718, 4.751, 19.857], [9.674, 5.695, 23.817], [0.926, 6.02, 22.002], [1.49, 8.6, 15.342], [0.924, 8.545, 21.815], [0.671, 3.803, 15.835], [0.924, 9.802, 23.398], [6.175, 7.137, 22.295], [6.173, 3.253, 23.756], [5.087, 5.576, 15.442], [3.378, 6.11, 16.269], [9.529, 7.269, 16.544], [4.425, 6.02, 21.998], [2.674, 8.507, 23.769], [8.149, 2.413, 17.749], [2.589, 4.867, 19.79], [4.659, 9.846, 17.009], [6.186, 10.148, 20.078], [0.929, 5.248, 17.963], [1.071, 7.835, 17.944], [4.651, 5.462, 18.56], [0.975, 9.136, 19.747], [4.669, 7.104, 14.079], [2.39, 2.724, 16.028], [3.481, 0.338, 16.13], [9.328, 8.817, 14.308], [0.225, 8.589, 16.488], [7.795, 8.629, 15.866], [2.313, 6.94, 14.426], [7.602, 2.603, 14.712], [8.904, 2.217, 13.55], [7.813, 3.452, 16.274], [9.577, 9.979, 16.733], [5.47, 6.145, 11.844], [4.499, 2.218, 15.395], [7.618, 8.2, 18.086]]}, "structure_after_r2SCAN": {"cell_angstrom": [10.5, 10.5, 29.0], "elements": "Si O O O O O Si Si Si O O Si O O O O Si O Si O O Si Si O O O Si O O Si O O Si Si O Si O Si O O Si Si Si O O O O O Si O O O O O O O O O Si O O O Si O Si O Si O O O Si O Hf Hf Hf O O O O O O O O O O O O Hf Hf Hf O O Hf Hf Hf O Hf Hf O Hf Hf O O O O O Hf O O O Hf Hf O Hf O O O Hf O Hf O O O O O O O O Hf O O O O O O Hf Hf Hf O Hf O O O O O O Ge O O O O Dy O O O O Ge Dy Dy O Ge Ge O O Dy O", "tags": "1110001011101001010110000001010001111000110010010101001010110110100101012222112221122111111211222121212111221111211122122111122222122121222111221111111111111111111111", "positions_angstrom": [[9.295, 4.423, 11.284], [9.142, 4.915, 9.722], [4.91, 10.148, 10.12], [1.648, 9.165, 5.555], [3.771, 7.743, 5.177], [7.476, 1.032, 5.818], [4.07, 3.358, 12.627], [8.667, 5.42, 8.231], [5.311, 7.608, 12.526], [4.766, 4.256, 13.834], [6.636, 4.403, 10.126], [5.131, 8.196, 5.964], [0.63, 10.372, 12.596], [7.151, 5.95, 8.111], [3.136, 3.356, 7.12], [7.559, 7.078, 10.344], [9.757, 3.975, 6.208], [8.969, 2.918, 11.834], [4.71, 3.02, 7.092], [4.946, 3.011, 11.319], [1.916, 4.103, 9.458], [0.182, 9.459, 6.171], [2.316, 7.725, 5.873], [6.136, 0.165, 7.84], [9.752, 8.157, 5.833], [8.655, 4.036, 7.397], [6.038, 0.501, 6.28], [2.424, 10.158, 10.736], [9.465, 2.635, 5.403], [1.657, 3.751, 11.051], [4.958, 1.707, 6.154], [1.26, 6.576, 5.454], [10.224, 6.617, 6.018], [3.716, 9.224, 10.654], [6.283, 10.095, 15.907], [5.878, 2.965, 10.04], [4.022, 8.52, 12.105], [5.891, 5.716, 7.122], [1.317, 1.88, 8.422], [0.708, 3.971, 6.926], [6.299, 0.154, 9.442], [6.953, 5.723, 11.026], [0.189, 0.71, 8.58], [9.818, 6.382, 7.59], [9.192, 8.831, 11.627], [0.458, 9.828, 7.747], [9.933, 0.17, 5.455], [6.749, 1.594, 10.059], [9.016, 1.282, 6.171], [1.516, 2.148, 11.318], [6.062, 6.858, 5.948], [10.502, 0.416, 10.131], [9.345, 1.273, 7.792], [4.539, 5.926, 8.014], [3.541, 7.857, 9.778], [2.402, 7.455, 7.483], [8.155, 5.316, 12.067], [9.585, 5.311, 5.28], [1.183, 0.563, 11.248], [2.854, 4.272, 12.008], [4.741, 8.423, 7.535], [6.66, 8.504, 12.334], [9.657, 9.727, 12.922], [5.104, 2.772, 8.636], [7.733, 8.527, 11.054], [5.697, 9.625, 5.457], [1.774, 3.389, 7.991], [0.376, 4.617, 11.551], [5.662, 4.224, 6.522], [4.705, 8.264, 17.682], [3.788, 7.325, 8.29], [7.418, 9.597, 9.9], [4.615, 4.556, 23.151], [8.115, 9.808, 23.169], [6.364, 1.891, 22.054], [8.115, 0.776, 21.777], [1.317, 0.185, 17.935], [9.566, 10.181, 19.357], [6.366, 8.514, 23.538], [4.616, 3.303, 21.566], [8.118, 8.558, 21.584], [9.388, 4.464, 16.231], [2.882, 10.151, 20.23], [6.362, 5.703, 23.584], [6.361, 0.457, 23.59], [3.805, 1.974, 13.347], [6.366, 2.948, 19.784], [6.4, 6.711, 18.108], [4.477, 9.284, 19.674], [2.857, 6.363, 18.126], [10.47, 2.557, 14.374], [4.615, 0.775, 21.769], [9.994, 0.99, 17.947], [1.113, 3.711, 19.412], [4.614, 9.81, 23.166], [1.114, 0.777, 21.77], [1.114, 4.557, 23.156], [8.244, 3.509, 19.425], [4.617, 8.555, 21.582], [9.799, 6.249, 18.153], [8.113, 4.555, 23.154], [7.844, 5.322, 18.39], [2.864, 0.46, 23.587], [6.602, 6.788, 16.02], [6.38, 7.449, 19.964], [6.319, 4.004, 16.108], [2.866, 7.146, 22.063], [9.861, 3.264, 23.53], [9.839, 2.203, 19.816], [1.284, 5.298, 14.552], [4.496, 3.615, 19.301], [2.776, 1.536, 17.533], [9.868, 8.516, 23.54], [7.93, 9.074, 19.644], [3.002, 7.548, 19.755], [0.803, 2.638, 17.662], [8.115, 6.031, 21.771], [9.864, 1.894, 22.058], [8.67, 0.52, 13.089], [9.866, 7.147, 22.064], [2.866, 5.704, 23.584], [2.803, 2.348, 19.6], [4.373, 0.261, 18.229], [9.791, 7.45, 19.773], [4.442, 2.78, 17.556], [2.866, 3.264, 23.522], [1.11, 3.304, 21.572], [9.866, 0.459, 23.591], [2.865, 1.893, 22.052], [8.114, 3.304, 21.569], [9.909, 4.747, 19.631], [9.864, 5.704, 23.584], [1.116, 6.028, 21.77], [1.643, 8.574, 15.095], [1.115, 8.554, 21.582], [0.859, 3.822, 15.674], [1.114, 9.811, 23.165], [6.365, 7.146, 22.062], [6.363, 3.262, 23.523], [5.216, 5.566, 15.348], [3.474, 6.145, 16.074], [9.67, 7.244, 16.337], [4.616, 6.029, 21.766], [2.865, 8.516, 23.536], [8.326, 2.392, 17.552], [2.776, 4.876, 19.557], [4.818, 9.854, 16.777], [6.363, 10.15, 19.849], [1.102, 5.232, 17.726], [1.249, 7.836, 17.691], [4.829, 5.456, 18.271], [1.15, 9.125, 19.507], [4.86, 7.102, 13.98], [2.6, 2.785, 15.853], [3.636, 0.348, 15.904], [9.523, 8.778, 14.179], [0.364, 8.557, 16.227], [7.922, 8.616, 15.672], [2.483, 6.922, 14.196], [7.741, 2.565, 14.583], [9.053, 2.182, 13.451], [7.986, 3.456, 16.113], [9.743, 9.955, 16.548], [5.556, 6.228, 11.683], [4.726, 2.204, 15.236], [7.775, 8.217, 17.863]]}, "notes_on_the_results": {"known_limit": "Where our DFT code holds a lanthanide's 4f shell in the core, it uses pslibrary's PAW files with an added f projector. That projector was set by agreement with VASP, so a repeat in VASP isn't wholly independent. "}, "run_times": ["melt and quench of 2 cells with the learned potential PET-MAD, 64 runs (166 atoms): 1,964 to 5,375 s each on 4 vCPUs (AMD EPYC, Intel Xeon).", "r²SCAN relaxation in our DFT code, 128 runs (166 atoms): 105 to 1,311 s each on 16 vCPUs (AMD EPYC, Intel Xeon).", "HSE06 single point in our DFT code, 4 runs (166 atoms): 472 to 553 s each on 16 vCPUs (AMD EPYC)."]}